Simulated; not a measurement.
{"formula": "Sr4Ca4Mn7TiO24", "space_group": "Cm", "property": "magnetic ground state among collinear orders", "method": {"name": "r²SCAN+U (U = 1.7 eV on Mn and 1.4 eV on Ti)", "program": "dft", "known_error": "On oxides and halides with a U in our tests, it told rightly whether a magnet has a net moment or is an antiferromagnet in 158 of 184, missed measured ordered moments by 0.3 μB on average, and gave an order to 10 of 11 that really have none. Its competing phases and elements may have used any of our builds. Put on one zero, their energies agreed within 0.13 meV per atom in nine of ten, but about one magnetic run in fifty ended in another state."}, "notes": ["The moments are spins alone, and a site's is that within a sphere whose radius is about 0.4 of its atom's shortest bond.", "A label such as Mn1 counts that element's sites, in the structure's order.", "In our tests on oxides, the gap in r²SCAN with a U missed measured ones by 0.5 eV on average, and was about as often too wide as too narrow."], "caution": "Some of these results are doubtful; see the notes after them.", "structure": {"cell": {"a": 10.749, "b": 10.666, "c": 7.522, "beta": 90.02}, "sites": [["Sr", "2a", 0, 0, 0], ["Sr", "2a", 0.5016, 0, 0.4972], ["Sr", "4b", 0.2523, 0.2518, 0], ["Ca", "2a", 0.0018, 0, 0.4973], ["Ca", "2a", 0.4974, 0, 0.9998], ["Ca", "4b", 0.249, 0.2534, 0.4977], ["Mn", "2a", 0.2514, 0, 0.2506], ["Mn", "2a", 0.7512, 0, 0.251], ["Mn", "2a", 0.7513, 0, 0.7467], ["Mn", "4b", 0.0008, 0.25, 0.2509], ["Mn", "4b", 0.5008, 0.25, 0.7466], ["Ti", "2a", 0.2512, 0, 0.7459], ["O", "2a", 0.2734, 0, 0.4945], ["O", "2a", 0.2294, 0, 0.0032], ["O", "2a", 0.7205, 0, -0.0009], ["O", "2a", 0.781, 0, 0.4987], ["O", "4b", 0.0238, 0.2513, -0.0005], ["O", "4b", 0.1265, 0.1253, 0.2842], ["O", "4b", 0.1242, 0.1271, 0.7182], ["O", "4b", 0.1298, 0.372, 0.7173], ["O", "4b", 0.13, 0.3719, 0.2798], ["O", "4b", 0.38, 0.1222, 0.2208], ["O", "4b", 0.3765, 0.3754, 0.7718], ["O", "4b", 0.3767, 0.3754, 0.2267], ["O", "4b", 0.3812, 0.1245, 0.7728], ["O", "4b", 0.4692, 0.251, 0.4983]], "relaxed_in": "r²SCAN+U (U = 1.7 eV on Mn and 1.4 eV on Ti)", "starting_structure": "a calculated one from the Alexandria database"}, "values": {"magnetic_order": "ferrimagnetic", "kind_of_order_is_decided_in_this_method": false, "net_moment_μB_per_formula_unit": 3.0, "magnetisation_T": 0.081, "site_moments_μB": {"Mn1": 2.49, "Mn2": 2.53, "Mn3": -2.53, "Mn4": -2.53, "Mn5": 2.5}, "list_of_orders": [{"order": "spins opposed in none of the Mn4–Mn5 pairs at 3.73 Å, none of the Mn2–Mn3 pairs at 3.73 Å, all of the Mn1–Mn4 pairs at 3.78 Å and all of the Mn2–Mn3 pairs at 3.80 Å", "energy_meV_per_magnetic_atom": -38}, {"order": "the ground state's order (spins opposed in all of the Mn4–Mn5 pairs at 3.73 Å, all of the Mn2–Mn3 pairs at 3.73 Å, all of the Mn1–Mn4 pairs at 3.78 Å and all of the Mn2–Mn3 pairs at 3.80 Å)", "energy_meV_per_magnetic_atom": -38}, {"order": "spins opposed in none of the Mn4–Mn5 pairs at 3.73 Å, none of the Mn2–Mn3 pairs at 3.73 Å, all of the Mn1–Mn4 pairs at 3.78 Å and none of the Mn2–Mn3 pairs at 3.80 Å", "energy_meV_per_magnetic_atom": -36}, {"order": "parallel spins", "energy_meV_per_magnetic_atom": 0}]}, "ground_state": {"method": "r²SCAN+U", "program": "dft", "energy_above_hull_meV_per_atom": 38}, "notes_on_the_results": {"notes": ["By their coarse meshes of k-points, the list's energies can be several meV off.", "The crystal's relaxation moved far from the starting structure.", "The magnetic order is undecided, since the lowest states are too close to rank with confidence. One of them has opposed spins and no net moment, and the values are for another. Spins are opposed in all of the Mn2–Mn3 pairs at 3.73 Å and in all of the Mn4–Mn5 pairs at 3.73 Å. The pairs that O bridges at over 140° are Mn–O–Mn at 3.73 Å (159 to 161°) and 3.79 Å (160 to 169°), all opposed.", "This is the lowest state found from 75 collinear starts. The list's distances and energies, per Mn, are from rougher runs with fewer k-points, on one structure close to the final one. With the two compared states relaxed and with the full k-points, this state lies 34 meV per Mn below parallel spins. The order that is lowest in the list ends 0.1 meV per Mn above this one. In rougher runs, whose k-points may differ, another magnetic order lies only 1.3 meV per Mn above the one that is given, and has a gap in r²SCAN+U that is about 0.3 eV narrower. The list leaves out further states, from −35 up."]}}